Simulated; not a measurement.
{"formula": "BaPd2O4", "space_group": "I4_1/a", "property": "band gap", "method": {"name": "HSE06, without phonons or spin–orbit coupling", "program": "dft", "known_error": "In our one test on a magnet of a 4d or 5d metal HSE06's gap was about 2 eV wider than the measured one, and in 44 magnetic insulators of 3d metals it missed by 0.7 eV on average."}, "notes": ["The least direct gap is taken within one spin.", "HSE06's band edges were sought on its k-mesh, at points where the ground state's bands lie at or near their edges, and where its own levels pointed to a narrower gap. So a place that symmetry doesn't fix is usually taken from those bands, and is only rough.", "Coordinates of k are in the reciprocal axes of the conventional cell.", "The remaining notes are on the crystal's structure and ground state.", "Without a U, r²SCAN can turn an insulating oxide or halide with moments into a metal.", "r²SCAN can give a metal moments that are too large, or that the real one lacks, and can choose the wrong order."], "caution": "Some of these results are doubtful; see the notes after them.", "values": {"band_gap_eV": 0.51, "gap_type": "indirect", "valence_top_at": "zone-boundary point k = (0, 0, 1)", "conduction_bottom_at": "near k = (0, 0, 0.78)", "least_direct_gap_eV": 0.56, "least_direct_gap_at": "near k = (0, 0, 0.87)", "sizes_of_the_largest_moments_within_atomic_spheres_μB": {"Pd": 0.42, "O": 0.25}}, "structure": {"origin_choice": 2, "cell": {"a": 6.293, "c": 10.314}, "sites": [["Ba", "4a", 0, 0.25, 0.125], ["Pd", "8d", 0, 0, 0.5], ["O", "16f", 0.148, 0.0128, 0.3313]], "relaxed_in": "r²SCAN", "starting_structure": "a calculated one from the Materials Project"}, "ground_state": {"method": "r²SCAN", "program": "dft", "energy_above_hull_meV_per_atom": 76, "band_gap_eV": 0.0, "magnetic_order": "ferromagnetic"}, "notes_on_the_results": {"notes": ["At their nearest, the two edges' k-points lie 0.13 Å⁻¹ apart.", "Both edges belong to the minority spin.", "HSE06 can hold up moments and open a false gap in a compound of a 4d or 5d metal that is really a metal, as many ruthenates and molybdates are.", "The structure was relaxed as a metal's, since r²SCAN leaves it no gap."]}, "run_times": {"this_property": ["HSE06 single point with band energies, 5 runs (14 atoms, 75 k-points, spin-polarised): from 51 s (bands at 5 k-points) to 83 s (bands at 3 k-points) on 16 vCPUs, summing to 5.4 min.", "PBEsol+U single point, 2 runs (14 atoms, 16 k-points, spin-polarised): 6 to 8 s each on 4 vCPUs (Intel Xeon).", "PBEsol+U search for the lowest filling of the orbitals (14 atoms, 16 k-points, spin-polarised, light settings): 61 s on 4 vCPUs (AMD EPYC 7R43).", "HSE06 single point with band energies (14 atoms, 75 k-points, bands at 10 k-points, spin-polarised): 3.9 min on 16 vCPUs (Intel Xeon Platinum 8488C).", "Together these used 2.6 vCPU-hours."]}}